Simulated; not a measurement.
{"fragment": "Al(CH3)ClI", "formula": "AlCH3ClI", "face": "Al₃Ta(110)", "about": "Part of a network of reactions for the thermal atomic layer deposition of Al3Ta on itself. The slab was cut from the crystal at rev-vdW-DF2's lattice (a = 3.846, c = 8.550 Å), and is 8.1 Å thick, with its lowest 57% of atoms held and Al outermost. In rev-vdW-DF2 it had the lowest surface energy of 23 endings of 9 low-index faces that aren't polar, each in its smallest cell, at chemical potentials midway between those of the film's equilibria with its two neighbouring solids. In rev-vdW-DF2's tests of this slab with Cl, CO and an adatom, a finer k-mesh than the energies' moved an energy of adsorption by up to 0.01 eV (0.7%), a wider cell (where the site was the same) by 0.01 eV (0.6%), and more held layers by 0.04 eV (2.3%), where the percentages are of those energies' mean size.", "method": "Plane-wave PAW DFT. rev-vdW-DF2 made the structures and vibrations, from starts that learned potentials proposed, and r²SCAN+rVV10, optB88-vdW and RPBE are single points on those structures. optB88-vdW is close kin to rev-vdW-DF2, so their agreement shows little, and RPBE has no dispersion, so it binds large fragments too weakly. A star marks what is adsorbed. Each fragment is alone in its cell on a clean face, where a film that grows is crowded and rough. Energies are electronic, with no zero-point energy unless they say so. The slab is Al66Ta18, with its lowest 48 atoms held, in a cell of 1.40 nm² by 25 Å, with a dipole correction. Its k-mesh is 2×2 shifted for structures and 3×3 for energies, which are extrapolated from a Gaussian smearing of 0.2 eV. Each energy had a search for lower electronic states. rev-vdW-DF2's also tested for a magnet, and the other methods have spin only where it found one. Free molecules and solids were relaxed in rev-vdW-DF2 too, in cells and meshes of their own, and each method has one cutoff for them and the slab. Atoms count as bonded within 1.22 times the sum of their covalent radii plus 0.1 Å, and hollows of different stacking aren't told apart. Wavenumbers are with the slab held still, so by the reduced mass the stretch of a bond to one of its atoms is too low, by up to about half where that atom is much the lighter.", "search": "The learned potential PET-MAD relaxed 112 starts, which were made by docking it at random sites. It then tried 64 changes to the lowest. Another learned potential relaxed 144 more starts. DFT relaxed 5 of the proposed structures.", "known_errors": ["Against 9 binding energies of H, O and small molecules on Ru, Rh and Ir, derived from measurements, the mean absolute error was 0.33 eV (29% of the mean size) in rev-vdW-DF2, 0.49 (43%) in r²SCAN+rVV10, 0.33 (29%) in optB88-vdW and 0.29 (25%) in RPBE. In rev-vdW-DF2, all of them were too strong. RPBE's error is mostly that of NH₃ and two alkanes, which it binds too weakly or not at all. In rev-vdW-DF2, 7 differences between them of over 0.2 eV (0.61 on average) were 25% off, and 100% had the right sign. So rev-vdW-DF2 missed our pass mark (0.2 eV and 25%, with differences under 50% off and 85% right in sign). Trends between faces are barely tested. No measured case had a halogen, a precursor or a large ligand, or was on Mo or a compound.", "In all 26 whole reactions that were checked against tabulated enthalpies (of metal halides, carbonyls and RuO₄), all four methods put the way from the gaseous precursor to the film too far uphill, by a mean 1.6 to 1.9 eV a molecule (47% to 57% of the mean size). Their spread doesn't show this error, and how it's shared among the steps is unknown.", "A random 75 early fragments were searched again, about three times as hard and from another seed. In rev-vdW-DF2 that found a state over 0.1 eV lower (3% of a mean formation energy) in 6 of them, by at most 0.8 eV. The larger ones among them had had about 50 to 65 starts on PET-MAD, where later ones have 112."], "first_starts_that_became_something_else_on_PET-MAD": {"Al(CH3)Cl* + I*": 1}, "adsorption_energy_eV": {"reaction": "Al(CH3)ClI(g) → Al(CH3)ClI*", "rev-vdW-DF2": -2.1, "r²SCAN+rVV10": -2.23, "optB88-vdW": -2.09, "RPBE": -1.18, "range": "1.05 eV, 55% of their mean size (0.14 eV without RPBE)", "signs": "agree"}, "formation_energy_eV": {"reaction": "Al(solid) + CH4(g) + HCl(g) + HI(g) → Al(CH3)ClI* + 1.5 H2(g)", "rev-vdW-DF2": -3.51, "r²SCAN+rVV10": -3.66, "optB88-vdW": -3.73, "RPBE": -2.5, "range": "1.23 eV, 37% of their mean size (0.22 eV without RPBE)", "signs": "agree"}, "desorption": {"about": "Whole, by detailed balance with an ideal gas, assuming that every collision sticks with no barrier, on 15 sites a nm². It may react sooner. The adsorbate's atoms vibrate harmonically on a rigid slab, with imaginary modes and those under 50 cm⁻¹ raised to that, which understates the entropy of what is loosely bound.", "°C": [200, 300, 400], "rev-vdW-DF2_zero_point_change_on_adsorbing_eV": 0.0, "free_energy_of_adsorption_at_10_Pa_eV": {"rev-vdW-DF2": [-0.73, -0.45, -0.18], "r²SCAN+rVV10": [-0.85, -0.58, -0.3], "optB88-vdW": [-0.71, -0.43, -0.16], "RPBE": [0.2, 0.48, 0.75]}, "log10_rate_constant_per_s": {"rev-vdW-DF2": [-4.0, -0.2, 2.3], "r²SCAN+rVV10": [-5.3, -1.3, 1.4], "optB88-vdW": [-3.8, -0.1, 2.5], "RPBE": [5.9, 7.9, 9.3], "range": [11.2, 9.2, 7.9], "range_without_RPBE": [1.5, 1.2, 1.1]}}, "in_rev-vdW-DF2": {"bonded": "Al to 4 Al and 1 Ta; Cl to 1 Al; I to 1 Al", "bonds_to_the_slab_Å": {"Al1–Ta(s)": [2.79], "Al1–Al(s)": [2.95, 3.0, 3.04, 3.11], "Cl6–Al(s)": [2.35], "I7–Al(s)": [2.74]}, "own_bonds_Å": {"Al1–C2": 1.98, "C2–H3": 1.1, "C2–H4": 1.1, "C2–H5": 1.1, "Al1–Cl6": 2.4, "Al1–I7": 2.82}, "bader_charge_e": -0.85, "bader_charges_e": {"Al1": 1.48, "C2": -0.7, "H3": -0.01, "H4": -0.01, "H5": 0.01, "Cl6": -0.88, "I7": -0.72}, "work_function_eV": {"clean": 4.01, "with_it": 4.35}, "d_band_centre_of_the_bonded_atoms_when_clean_eV": 0.47, "largest_move_of_a_slab_atom_Å": 0.12, "wavenumbers_cm-1": "18 42 61 75 95 104 137 147 174 192 226 280 594 635 653 1171 1385 1391 2914 2985 3002", "poses_and_their_eV_above_it_on_the_structures_mesh": [["Al to 4 Al and 1 Ta; Cl to 1 Al; I to 1 Al", 0.0], ["Al to 4 Al and 1 Ta; Cl to 1 Al; I to 1 Al", 0.14]], "structure_Å": "Al1 0.00 0.00 1.59; C2 -1.50 0.26 2.86; H3 -2.38 -0.33 2.59; H4 -1.80 1.32 2.91; H5 -1.18 -0.04 3.87; Cl6 1.50 1.67 2.43; I7 1.29 -2.18 2.83; Ta(s) 0.15 -0.07 -1.20; Al(s) 1.56 -2.25 0.10; Al(s) -1.23 2.09 -0.08; Al(s) -1.23 -2.24 -0.06; Al(s) 1.57 2.10 0.11"}, "run_times": ["a search for a fragment's poses with the learned potential PET-MAD (91 atoms): 751 s on 16 vCPUs (Intel Xeon).", "relaxations with a learned potential, and not DFT (91 atoms): 14 s on one shared H100.", "rev-vdW-DF2 relaxation of a slab, 6 runs (84 to 91 atoms): 35 to 677 s each on 16 vCPUs (AMD EPYC, Intel Xeon).", "rev-vdW-DF2 single point on a slab, with a search for lower electronic states, 3 runs (84 to 91 atoms): 18 to 246 s each on 16 vCPUs (AMD EPYC).", "r²SCAN+rVV10 single point on a slab, with a search for lower electronic states, 2 runs (84 to 91 atoms): 126 to 129 s each on 16 vCPUs (AMD EPYC).", "optB88-vdW single point on a slab, with a search for lower electronic states, 2 runs (84 to 91 atoms): 29 to 53 s each on 16 vCPUs (AMD EPYC).", "RPBE single point on a slab, with a search for lower electronic states, 2 runs (84 to 91 atoms): 28 to 55 s each on 16 vCPUs (AMD EPYC, Intel Xeon).", "rev-vdW-DF2 force constants of an adsorbate by finite differences in the DFT code, 2 runs (91 atoms): 649 to 843 s each on 16 vCPUs (Intel Xeon)."]}